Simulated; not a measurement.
{"material": "amorphous SiO₂/largely crystalline HfO₂ with an oxide layer of 75% Ti and 25% V", "family": "dipole layers between amorphous silica and largely crystalline hafnia", "design": {"dopant": "V", "codopant": "Ti", "share": 75}, "added_cations_1e14_per_cm2": {"Ti": 5.44, "V": 1.81}, "method": "Learned potentials made this structure. NEP89 quenched the two films, and PET-MAD relaxed them, and then, with every mass set to 25 u, melted the middle of the stack at 5000 K, held it at 3200 K for 4.5 ps, cooled it to 1400 K in 9 ps and then to 100 K, and relaxed it. r²SCAN at 500 eV (PAW, Γ point, dipole correction) then relaxed it for up to 12 steps, towards 0.12 eV/Å. Atoms tagged 0 stayed where the potentials put them, and those tagged 2 moved as one body. The undoped stacks' and crystalline oxides' values were calculated beforehand in the DFT code, with the same PAW files. A threshold shift is the vacuum step of a blank, which is the same stack with a layer of HfO₂, less this stack's.", "check_against_measurements": "This method missed its check: for six elements, differences between mean shifts were 0.32 V off, where 0.25 was allowed and predicting no change gives 0.44. That supports a large change's direction, and not its size. The other quantities are unchecked. Measured with Ti alone, in other stacks: about +0.25 V for 1 nm of its oxide (Maeng et al., Applied Physics Letters 96, 082905, 2010). No measured shift was compared for V.", "limits": "There is no silicon channel, gate metal or fixed charge, and the layer was put at the interface by hand. The potentials have no explicit long-range electrostatics. PET-MAD's energies favour large dipoles more than r²SCAN's do, so it probably exaggerates differences between layers. The slab's free faces can set its gap. The melt's height is fixed by an assumed volume for each oxide, which the added thickness mostly repeats.", "note": "This is one small glass. Its step scatters from glass to glass by 0.6 to 1.2 V, depending on the layer, so only the mean of many is a prediction. A state's shares are as the DFT code divides it among the atoms, and another division would give other shares.", "zero_of_the_shifts": "The blank only adds HfO₂ to HfO₂, which should shift nothing, yet its vacuum step lies 0.26 ± 0.05 V from that of the stack with no layer, for an unknown cause. So the zero of these shifts is unsure by about that much, and those from the blank were mostly more negative than the measured ones. This layer's mean shift is negative from the blank and positive from the stack with no layer, so the calculation doesn't show which way it moves a threshold.", "threshold_shift_of_all_cells_V": {"mean": -0.18, "standard_error": 0.066, "cells": 126, "mean_from_the_stack_with_no_layer": 0.095}, "r2SCAN": {"vacuum_step_hafnia_less_silica_eV": -1.192, "slab_gap_eV": 2.29, "highest_filled_state_shares": {"O": 0.95, "Si": 0.0, "Hf": 0.04, "Ti": 0.0, "V": 0.01}, "lowest_empty_state_shares": {"O": 0.24, "Si": 0.0, "Hf": 0.03, "Ti": 0.02, "V": 0.71}, "threshold_shift_V": -0.203, "largest_force_left_eV_per_angstrom": 0.049, "dopants": {"Ti": {"effective_coordination_number": 4.52, "oxygen_bond_angstrom": 1.895, "share_of_its_oxygens_on_Si": 0.28, "share_of_its_oxygens_on_Hf": 0.68}, "V": {"effective_coordination_number": 3.97, "oxygen_bond_angstrom": 1.734, "share_of_its_oxygens_on_Si": 0.0, "share_of_its_oxygens_on_Hf": 0.88}}, "Si_O_Si_bridges": 44, "oxygens_on_one_Si": 8, "O_O_bonds": 0}, "structure_from_the_learned_potentials": {"cell_angstrom": [10.5, 10.5, 29.0], "elements": "O O Si O Si O O O O O Si Si O O O O O O O Si O O Si O O O O O Si O O O O Si O Si O Si O O Si O O O Si O O O Si O Si Si Si Si Si O O O O O O O O O Si Si Si Si O Si O Si O O O Hf O O O O O O O Hf Hf O O O O O Hf Hf O O O O O O Hf Hf O O Hf O Hf O O Hf Hf O Hf Hf O O Hf O Hf O O Hf O O O O O O Hf O Hf O O Hf O O O Hf O Hf Hf O O Hf Hf O O Ti O O O Ti Ti O O O O Ti O O V O V O O O Ti O O O Ti", "tags": "1110110010000111110001001100101010111010100110110100000000110000011111112122121211122221112122111121111112211221122212222121222211221112112221121111111111111111111111111", "positions_angstrom": [[2.525, 3.513, 11.76], [10.218, 4.623, 9.379], [1.152, 0.642, 9.066], [2.556, 7.418, 8.586], [9.685, 3.444, 14.567], [0.741, 3.093, 19.963], [2.048, 0.667, 7.759], [3.734, 3.728, 5.826], [10.222, 1.134, 8.496], [0.396, 8.59, 7.542], [4.088, 7.032, 8.236], [5.14, 9.681, 6.707], [4.251, 5.845, 7.148], [3.67, 1.141, 11.726], [5.364, 2.132, 13.508], [7.527, 3.42, 12.137], [0.161, 7.251, 9.762], [0.818, 5.544, 11.589], [7.866, 5.01, 7.437], [4.957, 4.532, 6.51], [5.914, 10.472, 7.908], [8.11, 0.036, 9.338], [1.022, 4.642, 8.399], [4.654, 8.32, 7.446], [5.97, 10.423, 12.32], [6.386, 8.891, 10.064], [7.579, 8.41, 7.737], [7.849, 2.363, 8.176], [8.829, 2.415, 12.147], [9.134, 9.117, 5.665], [1.286, 1.449, 12.838], [1.551, 3.405, 7.488], [7.054, 4.268, 9.771], [1.189, 8.236, 8.89], [5.012, 7.95, 11.942], [10.169, 5.864, 10.483], [1.492, 10.423, 15.527], [7.139, 3.821, 8.256], [3.426, 5.919, 11.635], [9.204, 5.132, 5.294], [2.25, 4.954, 11.113], [6.347, 9.361, 5.631], [3.873, 10.435, 6.034], [2.245, 4.898, 9.466], [6.283, 8.928, 11.672], [7.524, 7.031, 5.55], [6.091, 5.609, 11.739], [1.626, 1.675, 10.19], [2.306, 0.413, 6.176], [1.301, 9.636, 9.692], [7.704, 5.474, 5.888], [7.001, 9.549, 8.732], [0.225, 5.644, 5.681], [2.143, 3.384, 5.946], [7.676, 8.526, 6.112], [5.615, 3.677, 7.727], [6.231, 4.824, 5.482], [2.024, 1.841, 5.442], [4.878, 6.633, 9.583], [9.121, 2.129, 10.593], [0.423, 7.21, 5.225], [0.58, 5.734, 7.275], [1.295, 9.807, 5.51], [1.266, 4.502, 5.117], [0.193, 8.676, 5.95], [4.853, 6.507, 11.207], [7.378, 4.783, 11.239], [8.798, 1.47, 9.148], [8.699, 5.758, 11.166], [4.698, 0.79, 12.911], [0.01, 4.605, 15.37], [2.254, 1.932, 11.649], [9.162, 6.914, 22.049], [7.127, 2.788, 17.036], [7.412, 9.666, 23.822], [5.664, 8.378, 23.442], [3.776, 0.216, 20.244], [2.166, 4.394, 21.859], [4.177, 8.323, 19.5], [3.916, 1.984, 23.881], [7.622, 8.6, 12.494], [3.56, 3.513, 18.936], [1.861, 9.162, 17.863], [9.168, 3.135, 23.447], [0.413, 0.55, 22.348], [5.67, 4.386, 21.862], [0.418, 1.984, 23.876], [4.151, 5.592, 20.255], [9.481, 0.027, 18.341], [5.573, 1.871, 18.932], [9.162, 8.378, 23.441], [8.995, 9.008, 19.66], [3.909, 9.668, 23.817], [7.413, 7.226, 23.869], [3.123, 7.858, 15.542], [9.467, 2.56, 18.432], [0.32, 5.577, 20.222], [7.443, 0.251, 20.196], [7.414, 5.795, 22.342], [7.835, 9.927, 13.993], [0.844, 0.46, 20.151], [5.827, 4.709, 18.196], [5.53, 9.999, 19.584], [7.592, 3.01, 20.005], [2.175, 9.225, 19.832], [3.911, 7.228, 23.868], [3.914, 4.423, 23.814], [0.1, 9.246, 16.829], [7.696, 1.548, 18.521], [0.409, 9.669, 23.813], [3.912, 5.797, 22.342], [5.671, 6.747, 19.325], [7.174, 5.56, 20.246], [7.418, 1.982, 23.883], [3.914, 0.55, 22.354], [0.415, 4.425, 23.81], [2.185, 4.943, 19.473], [5.668, 9.636, 21.864], [2.164, 6.916, 22.044], [5.668, 3.132, 23.449], [2.166, 1.664, 22.06], [0.352, 8.46, 20.122], [5.663, 6.91, 22.052], [0.834, 4.628, 17.752], [2.161, 9.64, 21.859], [9.166, 4.389, 21.859], [2.167, 3.136, 23.445], [5.667, 1.661, 22.067], [4.598, 3.133, 17.219], [9.408, 7.902, 17.934], [9.164, 1.664, 22.063], [7.415, 0.547, 22.355], [1.438, 1.771, 17.672], [5.164, 7.056, 17.43], [2.546, 6.528, 18.299], [2.163, 8.38, 23.438], [9.884, 3.366, 12.957], [5.684, 3.705, 19.942], [0.413, 5.799, 22.337], [7.418, 4.422, 23.817], [9.158, 9.639, 21.862], [9.295, 4.251, 19.726], [9.898, 6.158, 16.786], [0.414, 7.229, 23.864], [3.977, 10.336, 14.014], [7.216, 4.719, 16.65], [6.94, 8.305, 19.606], [8.594, 5.02, 18.024], [2.879, 3.484, 16.16], [6.424, 2.55, 14.944], [3.51, 7.768, 17.345], [7.191, 0.925, 15.162], [9.517, 9.814, 15.027], [8.092, 3.579, 14.889], [8.122, 6.061, 15.863], [1.182, 3.335, 16.468], [6.742, 10.35, 17.714], [4.412, 9.656, 17.163], [5.704, 10.31, 16.301], [1.247, 9.396, 13.325], [0.446, 1.707, 19.012], [5.601, 4.152, 15.678], [5.0, 1.505, 16.096], [6.309, 9.147, 15.198], [0.395, 0.39, 14.038], [0.417, 7.583, 15.889], [0.014, 2.169, 15.226], [8.85, 0.985, 12.969], [2.582, 9.262, 14.546]]}, "structure_after_r2SCAN": {"cell_angstrom": [10.5, 10.5, 29.0], "elements": "O O Si O Si O O O O O Si Si O O O O O O O Si O O Si O O O O O Si O O O O Si O Si O Si O O Si O O O Si O O O Si O Si Si Si Si Si O O O O O O O O O Si Si Si Si O Si O Si O O O Hf O O O O O O O Hf Hf O O O O O Hf Hf O O O O O O Hf Hf O O Hf O Hf O O Hf Hf O Hf Hf O O Hf O Hf O O Hf O O O O O O Hf O Hf O O Hf O O O Hf O Hf Hf O O Hf Hf O O Ti O O O Ti Ti O O O O Ti O O V O V O O O Ti O O O Ti", "tags": "1110110010000111110001001100101010111010100110110100000000110000011111112122121211122221112122111121111112211221122212222121222211221112112221121111111111111111111111111", "positions_angstrom": [[2.594, 3.542, 11.715], [10.223, 4.614, 9.382], [1.148, 0.644, 9.064], [2.556, 7.418, 8.586], [9.613, 3.622, 14.523], [0.655, 3.319, 19.92], [2.048, 0.667, 7.759], [3.734, 3.728, 5.826], [10.22, 1.132, 8.489], [0.396, 8.59, 7.542], [4.088, 7.032, 8.236], [5.14, 9.681, 6.707], [4.251, 5.845, 7.148], [3.622, 1.123, 11.715], [5.291, 2.263, 13.441], [7.494, 3.444, 12.11], [0.166, 7.249, 9.758], [0.829, 5.539, 11.58], [7.866, 5.01, 7.437], [4.957, 4.532, 6.51], [5.914, 10.472, 7.908], [8.114, 0.037, 9.333], [1.022, 4.642, 8.399], [4.654, 8.32, 7.446], [5.939, 10.488, 12.325], [6.389, 8.923, 10.08], [7.579, 8.41, 7.737], [7.849, 2.363, 8.176], [8.82, 2.478, 12.128], [9.134, 9.117, 5.665], [1.256, 1.59, 12.832], [1.551, 3.405, 7.488], [7.047, 4.299, 9.759], [1.189, 8.236, 8.89], [5.007, 7.999, 11.951], [10.175, 5.863, 10.479], [1.434, 10.632, 15.501], [7.139, 3.821, 8.256], [3.423, 5.975, 11.622], [9.204, 5.132, 5.294], [2.272, 4.984, 11.098], [6.347, 9.361, 5.631], [3.873, 10.435, 6.034], [2.249, 4.918, 9.452], [6.269, 8.987, 11.686], [7.524, 7.031, 5.55], [6.096, 5.661, 11.732], [1.602, 1.695, 10.18], [2.306, 0.413, 6.176], [1.297, 9.64, 9.69], [7.704, 5.474, 5.888], [7.001, 9.549, 8.732], [0.225, 5.644, 5.681], [2.143, 3.384, 5.946], [7.676, 8.526, 6.112], [5.615, 3.677, 7.727], [6.231, 4.824, 5.482], [2.024, 1.841, 5.442], [4.889, 6.666, 9.584], [9.113, 2.146, 10.585], [0.423, 7.21, 5.225], [0.58, 5.734, 7.275], [1.295, 9.807, 5.51], [1.266, 4.502, 5.117], [0.193, 8.676, 5.95], [4.855, 6.559, 11.209], [7.368, 4.818, 11.225], [8.799, 1.471, 9.147], [8.703, 5.773, 11.156], [4.673, 0.874, 12.905], [-0.084, 4.806, 15.311], [2.247, 1.977, 11.626], [9.033, 7.132, 22.01], [7.069, 2.958, 16.966], [7.283, 9.884, 23.783], [5.536, 8.595, 23.404], [3.658, 0.425, 20.201], [2.038, 4.612, 21.82], [4.066, 8.526, 19.476], [3.787, 2.202, 23.842], [7.603, 8.684, 12.523], [3.444, 3.736, 18.878], [1.778, 9.404, 17.843], [9.04, 3.353, 23.408], [0.285, 0.768, 22.309], [5.541, 4.603, 21.823], [0.289, 2.202, 23.837], [4.037, 5.8, 20.212], [9.386, 0.236, 18.318], [5.455, 2.097, 18.862], [9.034, 8.596, 23.402], [8.875, 9.218, 19.619], [3.781, 9.886, 23.778], [7.285, 7.444, 23.83], [3.027, 8.055, 15.544], [9.364, 2.766, 18.434], [0.19, 5.784, 20.18], [7.307, 0.467, 20.155], [7.285, 6.012, 22.303], [7.78, 10.026, 14.01], [0.729, 0.677, 20.116], [5.734, 4.889, 18.141], [5.399, 10.217, 19.516], [7.456, 3.227, 19.97], [2.063, 9.401, 19.812], [3.782, 7.446, 23.829], [3.785, 4.641, 23.775], [0.005, 9.436, 16.826], [7.597, 1.764, 18.496], [0.281, 9.887, 23.774], [3.784, 6.015, 22.303], [5.561, 6.959, 19.302], [7.062, 5.776, 20.205], [7.289, 2.2, 23.844], [3.786, 0.768, 22.316], [0.287, 4.642, 23.771], [2.063, 5.156, 19.438], [5.539, 9.854, 21.825], [2.036, 7.134, 22.006], [5.54, 3.35, 23.41], [2.038, 1.882, 22.021], [0.229, 8.677, 20.087], [5.535, 7.128, 22.013], [0.761, 4.845, 17.686], [2.033, 9.858, 21.82], [9.038, 4.607, 21.82], [2.038, 3.354, 23.406], [5.538, 1.879, 22.028], [4.498, 3.322, 17.172], [9.297, 8.1, 17.906], [9.036, 1.882, 22.024], [7.287, 0.765, 22.316], [1.341, 1.989, 17.634], [5.031, 7.245, 17.414], [2.387, 6.794, 18.326], [2.034, 8.598, 23.399], [9.841, 3.48, 12.92], [5.549, 3.918, 19.899], [0.284, 6.017, 22.298], [7.29, 4.64, 23.778], [9.029, 9.857, 21.823], [9.163, 4.456, 19.7], [9.811, 6.345, 16.748], [0.286, 7.446, 23.825], [3.988, 10.475, 14.075], [7.129, 4.891, 16.595], [6.809, 8.53, 19.548], [8.503, 5.2, 17.976], [2.8, 3.667, 16.084], [6.337, 2.716, 14.883], [3.396, 7.989, 17.348], [7.08, 1.066, 15.075], [9.452, 9.998, 15.06], [8.018, 3.744, 14.828], [8.036, 6.236, 15.817], [1.106, 3.54, 16.416], [6.668, 10.576, 17.655], [4.348, 9.868, 17.194], [5.627, 10.48, 16.261], [1.174, 9.54, 13.332], [0.358, 1.923, 18.982], [5.525, 4.313, 15.62], [4.939, 1.692, 16.06], [6.28, 9.266, 15.233], [0.325, 0.542, 14.013], [0.342, 7.775, 15.893], [-0.066, 2.364, 15.214], [8.864, 1.067, 12.976], [2.517, 9.457, 14.555]]}, "run_times": ["melt and quench of 2 cells with the learned potential PET-MAD, 64 runs (169 atoms): 1,965 to 6,290 s each on 4 vCPUs (AMD EPYC, Intel Xeon).", "r²SCAN relaxation, 128 runs (169 atoms): 113 to 1,026 s each on 16 vCPUs (AMD EPYC, Intel Xeon).", "HSE06 single point, 4 runs (169 atoms): 698 to 1,092 s each on 16 vCPUs (AMD EPYC, Intel Xeon)."]}